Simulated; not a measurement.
{"formula": "RuNbO4", "space_group": "I4_1md", "property": "Bader charges", "method": {"name": "r²SCAN, with Bader's analysis of the density", "program": "our DFT code", "known_error": "In our tests on over 100 crystals, our DFT code's and VASP's mean charges of an element differed by 0.01 e in the median, and by about 0.3 e at most, in perchlorates, where our DFT code's match a calculation with all the electrons."}, "notes": ["Sites are numbered by element in the order of the structure's list, and are given only where an element's atoms differ by 0.05 e or more.", "A Bader charge is not an oxidation state: in a salt it's usually smaller, and in an alloy it also counts how the atoms share the space.", "Our own script averages the atoms' charges, and gives any maximum of the density on a bond between two like atoms of a non-metal or metalloid to those atoms.", "Electrons between the atoms, as in an electride, count as an atom's unless the density has a maximum there.", "The remaining notes are on the crystal's structure and ground state.", "Without a U, r²SCAN can turn an insulating oxide or halide with moments into a metal.", "r²SCAN can give a metal moments that are too large, or that the real one lacks, and can choose the wrong order."], "caution": "The crystal's structure or ground state is in some doubt; see the notes after the results.", "structure": {"cell": {"a": 6.793, "c": 5.811}, "sites": [["Ru", "4a", 0, 0, 0], ["Nb", "4a", 0, 0, 0.4724], ["O", "8b", 0, 0.2008, 0.7389], ["O", "8b", 0, 0.2126, 0.2523]], "relaxed_in": "r²SCAN", "starting_structure": "a calculated one from the Alexandria database"}, "values": {"mean_charges_e": {"Ru": 1.65, "Nb": 2.78, "O": -1.11}, "charges_of_unlike_sites_e": {"O1": -1.16, "O2": -1.05}, "mean_basin_volumes_Å3": {"Ru": 11.3, "Nb": 9.1, "O": 11.7}}, "ground_state": {"method": "r²SCAN", "program": "our DFT code", "energy_above_hull_meV_per_atom": 18, "magnetic_order": "ferromagnetic"}, "notes_on_the_results": {"notes": ["The remaining notes are on the crystal's structure and ground state.", "The ground state leaves out spin–orbit coupling, which is strong on Ru, and can change or remove the moments, and with them the order and any gap."]}, "run_times": {"this_property": ["Our DFT code, r²SCAN single point with Bader charges (12 atoms, 768 k-points, spin-polarised): 29 s on 16 vCPUs (AMD EPYC)."]}}